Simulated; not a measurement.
{"formula": "V2Ru3Ir3", "space_group": "P-6m2", "property": "plasma frequency and Fermi velocity", "method": {"name": "r²SCAN", "program": "The DFT code and BoltzTraP2 26.3.1", "known_error": "In our tests on 28 metals, its plasma frequencies missed the measured ones by 13% in the median and were mostly too high, most of all in the magnets Fe and FeSn, at 1.7 and 2.6 times the measured."}, "notes": ["BoltzTraP2 interpolated the bands from 2508 irreducible k-points. The sums over the Fermi surface are at 300 K, without spin–orbit coupling. The plasma frequency is Drude's, unscreened. All electrons are taken to have one mean free path λ, which isn't calculated. Correlations that make electrons heavier are left out."], "caution": "The crystal's structure or ground state is in some doubt; see the notes after the results.", "values": {"plasma_frequency_eV": 3.96, "rms_fermi_velocity_1e5_m_per_s": 2.93, "resistivity_times_mean_free_path_1e-16_ohm_m2": 10.6, "lowest_plasma_frequency_eV": 3.66, "highest_plasma_frequency_eV": 4.5, "resistivity_times_mean_free_path_along_best_axis_1e-16_ohm_m2": 8.44, "resistivity_times_mean_free_path_along_worst_axis_1e-16_ohm_m2": 12.3}, "structure": {"cell": {"a": 5.413, "c": 4.287}, "sites": [["V", "1a", 0, 0, 0], ["V", "1d", "1/3", "2/3", 0.5], ["Ru", "3j", 0.4972, 0.5028, 0], ["Ir", "3k", 0.8346, 0.1654, 0.5]], "relaxed_in": "r²SCAN", "starting_structure": "a calculated one from the Open Quantum Materials Database"}, "ground_state": {"method": "r²SCAN", "program": "dft", "energy_above_hull_meV_per_atom": 20, "magnetic_order": "none"}, "notes_on_the_results": {"notes": ["The plasma frequency is 3.66 eV in the ab plane and 4.50 along c, with a root mean square of 3.96. On their own k-mesh, these sums have 0.95 states per eV and atom at the Fermi level.", "The resistivity times λ is 12.3 × 10⁻¹⁶ Ω m² in the ab plane and 8.44 along c, with a harmonic mean of 10.6.", "The remaining notes are on the crystal's structure and ground state.", "Another structure of this formula, one from OQMD in space group Pm, lies 17 meV per atom below the crystal."]}, "run_times": {"this_property": ["r²SCAN single point with band energies, 2 runs (8 atoms, 576 k-points): 22 s (bands at 72 k-points) and 37 s (bands at 152 k-points) on 4 vCPUs (Intel Xeon).", "r²SCAN single point with band energies, 8 runs (8 atoms, 576 k-points): from 15 s (bands at 320 k-points) to 44 s (bands at 1,254 k-points) on 16 vCPUs (Intel Xeon), summing to 3.7 min.", "BoltzTraP2, band interpolation and Boltzmann transport, 5 runs (8 atoms, 9 bands): from 6 s (72 irreducible k-points) to 80 s (2,508 irreducible k-points) on 4 vCPUs (AMD EPYC), summing to 2.0 min.", "Together these used 71 vCPU-minutes."]}}